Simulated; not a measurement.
{"formula": "Sr2Ni4ZnGe3", "space_group": "P-4m2", "property": "electric field gradients and quadrupole couplings", "method": {"name": "r²SCAN", "program": "our DFT code", "known_error": "In our tests on 74 crystals, 83 quadrupole couplings of various elements lay typically 10% from the measured ones, and within 25% four times in five, though small ones can be far off."}, "notes": ["The gradients are for atoms at rest. Vzz is the tensor's principal value of largest size. A coupling is the size of eQVzz/h, for the isotope's tabulated quadrupole moment Q (Stone, IAEA, INDC(NDS)-0833, 2021). A site's number counts its element's sites in the structure's order."], "caution": "Some of these results are doubtful; see the notes after them.", "structure": {"cell": {"a": 4.219, "c": 9.672}, "sites": [["Sr", "2g", 0, 0.5, 0.2484], ["Ni", "1a", 0, 0, 0], ["Ni", "1b", 0.5, 0.5, 0], ["Ni", "2g", 0, 0.5, 0.6258], ["Zn", "1c", 0.5, 0.5, 0.5], ["Ge", "1d", 0, 0, 0.5], ["Ge", "2g", 0, 0.5, 0.8808]], "relaxed_in": "r²SCAN", "starting_structure": "a calculated one from the Alexandria database"}, "values": {"sites": {"Sr": {"Vzz_1e21_V_per_m2": -1.15, "asymmetry": 0.19, "isotope": "87Sr", "quadrupole_coupling_size_MHz": 8.5, "highest_NQR_line_MHz": 1.41}, "Ni1": {"Vzz_1e21_V_per_m2": 0.7, "asymmetry": 0.0, "isotope": "61Ni", "quadrupole_coupling_size_MHz": 2.75, "highest_NQR_line_MHz": 1.37}, "Ni2": {"Vzz_1e21_V_per_m2": 1.0, "asymmetry": 0.0, "isotope": "61Ni", "quadrupole_coupling_size_MHz": 3.92, "highest_NQR_line_MHz": 1.96}, "Ni3": {"Vzz_1e21_V_per_m2": 2.36, "asymmetry": 0.28, "isotope": "61Ni", "quadrupole_coupling_size_MHz": 9.24, "highest_NQR_line_MHz": 4.68}, "Zn": {"Vzz_1e21_V_per_m2": 3.27, "asymmetry": 0.0, "Vzz_axis": "along c", "isotope": "67Zn", "quadrupole_coupling_size_MHz": 9.63, "highest_NQR_line_MHz": 2.89}, "Ge1": {"Vzz_1e21_V_per_m2": -5.69, "asymmetry": 0.0, "isotope": "73Ge", "quadrupole_coupling_size_MHz": 27.0, "highest_NQR_line_MHz": 4.49}, "Ge2": {"Vzz_1e21_V_per_m2": 0.61, "asymmetry": 0.33, "isotope": "73Ge", "quadrupole_coupling_size_MHz": 2.91, "highest_NQR_line_MHz": 0.481}}}, "ground_state": {"method": "r²SCAN", "program": "our DFT code", "energy_above_hull_meV_per_atom": 52, "magnetic_order": "none"}, "notes_on_the_results": {"notes": ["The gradient at Ni1, Ni2 and Ni3 is less sure than the known error says. In our repeats of gradients over 0.3 × 10²¹ V/m² that passed our other checks, our DFT code's and VASP's sizes differed by over a quarter at 17 of 48 sites of Ni and 12 of 44 of Ir, against 4% of all others.", "At Sr, Ni1, Ni2, Ni3, Ge1 and Ge2, a coarser mesh of k-points may change the gradient by up to a quarter, or by 0.04 × 10²¹ V/m² where it is small."]}, "run_times": {"this_property": ["Our DFT code, r²SCAN single point with electric field gradients, 2 runs (10 atoms): 25 s (1,152 k-points) and 42 s (2,352 k-points) on 16 vCPUs (AMD EPYC)."]}}